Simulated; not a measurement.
{"formula": "C10H10Br8N2Sn", "space_group": "P-1", "property": "electric field gradients and quadrupole couplings", "method": {"name": "r²SCAN+rVV10", "program": "dft", "known_error": "In our tests on 74 crystals, 83 quadrupole couplings of various elements lay typically 10% from the measured ones, and within 25% four times in five, though small ones can be far off."}, "notes": ["The gradients are for atoms at rest. Vzz is the tensor's principal value of largest size. A coupling is the size of eQVzz/h, for the isotope's tabulated quadrupole moment Q (Stone, IAEA, INDC(NDS)-0833, 2021). A site's number counts its element's sites in the structure's order.", "Spin–orbit coupling is left out, which can move the gradients at and beside Sn. In our tests it moved some heavy elements' by next to nothing, and Bi's in Bi₂Se₃ by over half.", "Our tests had no ²H, and no ¹⁴N in a molecule. Where water or a CH₃, NH₃ or NH₄ group turns, a measured coupling is an average, and can be far smaller.", "The remaining notes are on the crystal's structure and ground state.", "In a crystal of molecules, the gap in r²SCAN+rVV10 was typically 35 to 45% narrower than by G₀W₀ in our tests."], "structure": {"cell": {"a": 7.287, "b": 8.195, "c": 9.372, "alpha": 72.3, "beta": 67.65, "gamma": 82.19}, "sites": [["N", "2i", 0.4519, 0.6533, 0.2762], ["H", "2i", 0.126, 0.3813, 0.5791], ["H", "2i", 0.2743, 0.2004, 0.3894], ["H", "2i", 0.3438, 0.3817, 0.9363], ["H", "2i", 0.4559, 0.682, 0.8729], ["H", "2i", 0.5044, 0.7741, 0.2479], ["Sn", "1a", 0, 0, 0], ["C", "2i", 0.2388, 0.4299, 0.4623], ["C", "2i", 0.3058, 0.5942, 0.418], ["C", "2i", 0.3235, 0.3302, 0.3561], ["C", "2i", 0.463, 0.4418, 0.8277], ["C", "2i", 0.4727, 0.3951, 0.2095], ["Br", "2i", 0.0598, 0.669, 0.0976], ["Br", "2i", 0.2051, 0.7396, 0.551], ["Br", "2i", 0.2228, 0.0559, 0.142], ["Br", "2i", 0.3121, 0.021, 0.7322]], "relaxed_in": "r²SCAN+rVV10", "starting_structure": "a measured one from the Crystallography Open Database"}, "values": {"sites": {"N": {"Vzz_1e21_V_per_m2": 2.56, "asymmetry": 0.75, "isotope": "14N", "quadrupole_coupling_size_MHz": 1.26, "highest_NQR_line_MHz": 1.18}, "H1": {"Vzz_1e21_V_per_m2": 2.73, "asymmetry": 0.06, "isotope": "2H", "quadrupole_coupling_size_MHz": 0.189, "highest_NQR_line_MHz": 0.145}, "H2": {"Vzz_1e21_V_per_m2": 2.8, "asymmetry": 0.03, "isotope": "2H", "quadrupole_coupling_size_MHz": 0.193, "highest_NQR_line_MHz": 0.147}, "H3": {"Vzz_1e21_V_per_m2": 2.7, "asymmetry": 0.08, "isotope": "2H", "quadrupole_coupling_size_MHz": 0.187, "highest_NQR_line_MHz": 0.144}, "H4": {"Vzz_1e21_V_per_m2": 2.82, "asymmetry": 0.05, "isotope": "2H", "quadrupole_coupling_size_MHz": 0.195, "highest_NQR_line_MHz": 0.149}, "H5": {"Vzz_1e21_V_per_m2": 2.83, "asymmetry": 0.17, "isotope": "2H", "quadrupole_coupling_size_MHz": 0.196, "highest_NQR_line_MHz": 0.155}, "Sn": {"Vzz_1e21_V_per_m2": 3.0, "asymmetry": 0.16}, "C1": {"Vzz_1e21_V_per_m2": 2.86, "asymmetry": 0.48}, "C2": {"Vzz_1e21_V_per_m2": -2.47, "asymmetry": 0.22}, "C3": {"Vzz_1e21_V_per_m2": 4.54, "asymmetry": 0.1}, "C4": {"Vzz_1e21_V_per_m2": -3.8, "asymmetry": 0.64}, "C5": {"Vzz_1e21_V_per_m2": 3.22, "asymmetry": 0.25}, "Br1": {"Vzz_1e21_V_per_m2": 39.1, "asymmetry": 0.04, "Vzz_axis": "towards a neighbouring Sn", "isotope": "79Br", "quadrupole_coupling_size_MHz": 292, "highest_NQR_line_MHz": 146}, "Br2": {"Vzz_1e21_V_per_m2": 83.1, "asymmetry": 0.16, "Vzz_axis": "towards a neighbouring C", "isotope": "79Br", "quadrupole_coupling_size_MHz": 620, "highest_NQR_line_MHz": 311}, "Br3": {"Vzz_1e21_V_per_m2": 39.4, "asymmetry": 0.05, "Vzz_axis": "towards a neighbouring Sn", "isotope": "79Br", "quadrupole_coupling_size_MHz": 294, "highest_NQR_line_MHz": 147}, "Br4": {"Vzz_1e21_V_per_m2": 33.8, "asymmetry": 0.23, "Vzz_axis": "towards a neighbouring Sn", "isotope": "79Br", "quadrupole_coupling_size_MHz": 252, "highest_NQR_line_MHz": 127}}}, "ground_state": {"method": "r²SCAN+rVV10", "program": "dft", "energy_above_hull_meV_per_atom": 182, "magnetic_order": "none"}, "notes_on_the_results": {"notes": ["By Löwdin's projections, Br1's p orbital along the axis of Vzz holds 1.57 electrons, and the two across it 1.94 each on average; Br2's p orbital along the axis of Vzz holds 1.13 electrons, and the two across it 1.92 each on average; Br3's p orbital along the axis of Vzz holds 1.57 electrons, and the two across it 1.95 each on average. These counts move charge from anions to cations, so they compare only between sites with like neighbours, and to about 0.03 electron. In our tests such counts followed large changes of a gradient, but not always those of about 10%."]}, "run_times": {"this_property": ["r²SCAN+rVV10 single point with electric field gradients (31 atoms, 80 k-points): 23 s on 16 vCPUs (AMD EPYC).", "r²SCAN+rVV10 single point (31 atoms, 80 k-points): 25 s on 16 vCPUs (AMD EPYC).", "Together these used 13 vCPU-minutes."]}}